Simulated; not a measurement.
{"formula": "RbF", "space_group": "Fm-3m", "property": "relaxed structure and ground state", "method": {"name": "r²SCANh", "program": "dft", "in_general": "The crystal is relaxed with density functional theory in a plane-wave PAW code, using r²SCANh, a hybrid of r²SCAN with a tenth of exact exchange, with spin. DFT starts from a learned potential's guess (PET-MAD or PET-OMat) where that lies near the starting structure, and from the starting structure too where the guess goes far. A few collinear magnetic orders are tried wherever a moment survives, and the relaxation keeps the starting symmetry unless such an order lowers it. All this is at 0 K, for perfectly ordered crystals, without zero-point energy, spin–orbit coupling, a Hubbard U or long-range dispersion forces. Here r²SCAN relaxes each crystal first and searches its magnetic orders. r²SCANh then relaxes it again on a coarser k-mesh, and its energy is corrected to the usual mesh by the change that r²SCAN shows between the two. That leaves an error of about 2 meV per atom in an insulator, and up to 20 in a metal. Where both functionals give a crystal no moments and a gap of over 0.15 eV, and r²SCAN shows that the coarser mesh displaces its structure, that is corrected in the same way."}, "values": {"volume_Å3_per_atom": 22.23, "density_g_per_cm3": 3.9, "formation_energy_eV_per_atom": -2.885, "band_gap_eV": 7.35, "least_direct_gap_eV": 7.48, "magnetic_order": "none"}, "structure": {"cell": {"a": 5.624}, "sites": [["Rb", "4a", 0, 0, 0], ["F", "4b", 0.5, 0.5, 0.5]], "relaxed_in": "r²SCANh", "starting_structure": "a measured one from the Crystallography Open Database", "before_relaxation": {"space_group": "Fm-3m", "cell": {"a": 5.64}, "sites": [["Rb", "4a", 0, 0, 0], ["F", "4b", 0.5, 0.5, 0.5]]}}, "measured": ["Measured at an unlisted temperature: a = 5.640 Å (Wyckoff, Crystal Structures, volume 1, 1963; COD 9008708). The relaxed volume is 0.8% smaller."], "notes_on_the_results": {"notes": ["Relaxed RbF: space group Fm-3m, 2 atoms in the primitive cell, 22.23 Å³ per atom, 3.90 g/cm³", "Neighbours: Rb has 6 F at 2.81 Å [RbF₆ octahedron]. F has 6 Rb at 2.81 Å. The shortest Rb–Rb distance is 3.98 Å.", "Formation energy: −2.885 eV per atom, from bcc Rb (space group Im-3m) and F₂ molecules.", "Magnetism: no moments.", "r²SCAN had relaxed the crystal to 22.38 Å³ per atom.", "Band gap (r²SCANh): 7.35 eV, indirect, from X to Γ. The least direct gap is 7.48 eV, at Γ. On this structure r²SCAN's gap is 6.39 eV, and its least direct gap is 6.51 eV."]}, "run_times": {"this_calculation": ["r²SCAN single point, 4 runs (2 atoms): from 1 s (1,024 k-points) to 2 s (6×6×6 k-mesh, spin-polarised) on 4 vCPUs (Intel Xeon), summing to 5 s.", "r²SCAN relaxation (2 atoms, 6×6×6 k-mesh, 4 steps): 2 s on 4 vCPUs (Intel Xeon).", "r²SCANh relaxation (2 atoms, 4×4×4 k-mesh, 3 steps): 4 s on 16 vCPUs (Intel Xeon).", "r²SCAN single point with band energies, 2 runs (2 atoms, 6×6×6 k-mesh): 1 s (bands at 68 k-points) and 1 s (bands at 12 k-points) on 4 vCPUs (Intel Xeon).", "r²SCANh single point with band energies (2 atoms, 5×5×5 k-mesh, bands at 1 k-point): 3 s on 16 vCPUs (Intel Xeon).", "Together these used 2.5 vCPU-minutes."]}}